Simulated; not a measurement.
{"formula": "K3Cu2PdBr9", "space_group": "P-3m1", "property": "relaxed structure and formation energy", "method": {"name": "r²SCAN+U+rVV10 (U = 3 eV on Cu)", "program": "dft", "known_error": "On oxides, oxysalts and halides of mono- and divalent Cu in our tests, each left out of the fit of its elements' energies, it missed measured formation enthalpies by 0.02 eV per atom on average. Its competing phases and elements may have used any of our builds. Put on one zero, their energies agreed within 0.13 meV per atom in nine of ten, but about one magnetic run in fifty ended in another state."}, "notes": ["A learned potential took the relaxation's first steps, and DFT finished it. No distortion of lower symmetry was looked for, except any that an order of spins or orbitals brings, so the crystal may be unstable against one.", "The hull is built from a list of measured and predicted phases of these elements, in the same method. Most of those were relaxed by a learned potential and then loosely by DFT, which in a few left the potential's cell as it was.", "The energies of the metals with a U, and of O₂, F₂ and Cl₂, each have a shift that is fitted to measured formation enthalpies.", "The states at the Fermi level are averaged over about 0.1 eV.", "A label such as K1 counts that element's sites, in the structure's order.", "Our list of phases has no other structure of this formula, so none was compared."], "caution": "Some of these results are doubtful; see the notes after them.", "values": {"formation_energy_eV_per_atom": -1.044, "energy_above_hull_meV_per_atom": 26, "band_gap_eV": 0.0, "states_at_fermi_level_per_eV_per_atom": 0.24, "unenhanced_sommerfeld_coefficient_mJ_per_K2_per_mol_of_atoms": 0.57, "density_g_per_cm3": 4.44, "volume_Å3_per_atom": 26.69, "magnetic_order": "none", "dimensions_of_bonding": 3, "is_polar": false, "nearest_neighbours_Å": {"Cu–Br": 2.52, "Pd–Br": 2.54, "K–Br": 3.54}, "neighbours": {"K1": "12 Br (6 at 3.61 and 6 at 3.62 Å) [KBr₁₂ cuboctahedron]", "K2": "12 Br (3 at 3.54, 6 at 3.62 and 3 at 3.67 Å) [KBr₁₂ cuboctahedron]", "Cu": "6 Br (3 at 2.52 and 3 at 2.60 Å) [CuBr₆ octahedron]", "Pd": "6 Br at 2.54 Å [PdBr₆ octahedron]", "Br1": "2 Cu at 2.52 Å (180° apart) and 4 K (2 at 3.54 and 2 at 3.62 Å)", "Br2": "1 Pd at 2.54 Å, 1 Cu at 2.60 Å (Pd–Br–Cu 179°) and 4 K (1 at 3.61, 2 at 3.62 and 1 at 3.67 Å)"}, "lowest_mixture_of_other_formulas": [{"formula": "K2PdBr6", "space_group": "P4/mnc", "share_of_atoms": 0.392, "formation_energy_eV_per_atom": -1.112, "structure_is_by_analogy": true}, {"formula": "K2CuBr3", "space_group": "Pnma", "share_of_atoms": 0.246, "formation_energy_eV_per_atom": -1.502, "structure_is_from": "the Materials Project"}, {"formula": "Cu3Br4", "space_group": "P-43m", "share_of_atoms": 0.215, "formation_energy_eV_per_atom": -0.489, "structure_is_from": "OQMD"}, {"formula": "K4Pd3Br12", "space_group": "P4/m", "share_of_atoms": 0.146, "formation_energy_eV_per_atom": -1.085, "structure_is_from": "our own calculations"}], "energy_above_that_mixture_meV_per_atom": 26}, "structure": {"cell": {"a": 7.244, "c": 8.811}, "sites": [["K", "1a", 0, 0, 0], ["K", "2d", "1/3", "2/3", 0.3236], ["Cu", "2d", "1/3", "2/3", 0.8404], ["Pd", "1b", 0, 0, 0.5], ["Br", "3e", 0.5, 0, 0], ["Br", "6i", 0.1659, 0.8341, 0.6658]], "relaxed_in": "r²SCAN+U+rVV10 (U = 3 eV on Cu)", "before_relaxation": {"source": "a calculated one from the Alexandria database", "space_group": "P-3m1", "cell": {"a": 7.364, "c": 8.966}, "sites": [["K", "1a", 0, 0, 0], ["K", "2d", "1/3", "2/3", 0.3266], ["Cu", "2d", "1/3", "2/3", 0.8392], ["Pd", "1b", 0, 0, 0.5], ["Br", "3e", 0.5, 0, 0], ["Br", "6i", 0.1671, 0.8329, 0.6663]]}}, "notes_on_the_results": {"notes": ["Through its 6 Br, Cu shares corners with 3 Cu (Cu–Br–Cu 180°) and 3 Pd. Through its 6 Br, Pd shares corners with 6 Cu. That count leaves out K.", "The formation energy is relative to bcc K, Cu's fitted energy, fcc Pd (ferromagnetic in r²SCAN+rVV10, unlike the real metal; the moments lower that metal by about 10 meV per Pd atom) and solid Br₂.", "No lower state came from starting with parallel or opposed spins.", "Occupations of the d shells' natural orbitals, out of 1 for each spin, with U = 3 eV on Cu: Cu, 1.00 × 3, 0.94 × 2 in both spins.", "The crystal comes out as a metal with its U, which suits insulators: a U favours moments, and an order of charges or orbitals that would open a gap can be missed."]}, "run_times": {"relaxation_and_ground_state": ["The learned potential PET-MAD, first guess at the structure, which DFT may not use (15 atoms): 13 s on 4 vCPUs (AMD EPYC).", "r²SCAN+U+rVV10 single point, 2 runs (15 atoms): 13 s (4×4×4 k-mesh, light settings) and 22 s (36 k-points, spin-polarised) on 4 vCPUs (Intel Xeon).", "r²SCAN+U+rVV10 single point, 12 runs: from 8 s (15 atoms, 4×4×4 k-mesh, spin-polarised, light settings) to 87 s (30 atoms, 32 k-points, spin-polarised, light settings) on 16 vCPUs (Intel Xeon), summing to 5.5 min.", "r²SCAN+U+rVV10 relaxation, 2 runs (15 atoms, 5×5×5 k-mesh, spin-polarised, 4 steps): 15 to 17 s each on 16 vCPUs (Intel Xeon).", "r²SCAN+U+rVV10 single point with band energies (15 atoms, 288 k-points, bands at 74 k-points): 24 s on 16 vCPUs (Intel Xeon).", "Together these used 1.8 vCPU-hours."]}}